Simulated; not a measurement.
{"formula": "RhAuZn4", "space_group": "Immm", "property": "optical response and colour of a metal", "method": {"name": "r²SCAN", "program": "dft", "known_error": "In our tests on 21 metals, its reflectance near 633 nm missed the measured one by 4 percentage points in the median, but by 19 to 28 in copper, TiN and AuAl₂, and in an earlier test by 38 in VN."}, "notes": ["The spectrum is that of independent particles, without local fields or spin–orbit coupling. The free electrons' damping isn't calculated, but taken as 0.1 eV. The transitions between bands are smeared by 0.1 eV, and their lifetimes, which would smooth peaks and dips, are left out.", "The lowest plasmon is taken as the first energy at which ε₁ rises through zero with an ε₂ under 2, or under 5 if that zero is sharp. The strongest peak of energy loss can lie far higher. Over 8 eV ε₁ often grazes zero, so the plasmon can be many eV wide, and another zero could have counted. Its energy hasn't been tested against measurement."], "values": {"unscreened_plasma_energy_of_free_electrons_eV": 5.2, "least_unscreened_plasma_energy_over_polarisations_eV": 4.19, "polarisation_of_plasmon_and_onset": "along a", "lowest_plasmon_eV": 14.11, "interband_onset_eV": null, "reflectance_percent": {"450 nm": 44, "550 nm": 51, "633 nm": 58, "650 nm": 59}, "permittivity_at_633_nm": {"ε1": -2.0, "ε2": 10}, "dip_in_reflectance": {"wavelength_nm": 420, "reflectance_percent": 43}, "interband_ε2": {"0.5 eV": 61, "0.75 eV": 59, "1 eV": 38, "1.25 eV": 28, "1.5 eV": 16, "2 eV": 9.7, "3 eV": 13, "5 eV": 8.9}, "plasmonic_quality_−ε1/ε2_at_633_nm": 0.2, "colour_CIELAB": {"L*": 77, "a*": 2, "b*": 8, "C*": 8}, "sunlight_absorbed_by_an_opaque_piece_percent": 40, "daylight_through_a_10_nm_film_percent": 31, "width_of_hyperbolic_range_eV": 0.46, "absorption_of_a_small_sphere_in_water_um2_per_um3": {"400 to 700 nm": 17, "700 to 1350 nm": 5.1}, "mean_interband_ε2_from_800_to_2500_nm": 40}, "structure": {"cell": {"a": 4.183, "b": 5.477, "c": 7.427}, "sites": [["Rh", "2a", 0, 0, 0], ["Au", "2d", 0.5, 0, 0.5], ["Zn", "8l", 0, 0.2575, 0.3347]], "relaxed_in": "r²SCAN", "starting_structure": "a calculated one from the Alexandria database"}, "ground_state": {"method": "r²SCAN", "program": "dft", "energy_above_hull_meV_per_atom": 73, "magnetic_order": "none"}, "notes_on_the_results": {"notes": ["A reflectance is a flat surface's at normal incidence, and the colour is that of its mirror reflection in daylight. They and ε are means over polarisations. The film is free-standing, and the sunlight is AM1.5G. The sphere is far smaller than the wavelength, and a value for a range is a mean over photon energy. The dip is the lowest clear local minimum from 390 to 750 nm, and its place is only rough.", "The crystal is so anisotropic that the film is calculated from the whole tensor of ε, and not from its mean. The film's value is the daylight that passes through flat grains which are much wider than the wavelength, averaged over all their orientations, for unpolarised light that falls face on. A single crystal 10 nm thick would pass 28 to 37%, depending on its orientation. A film whose grains are far smaller than its thickness would pass 31%, by Bruggeman's effective medium. We haven't tested either model of the grains against a measured film, and grains of a size between them can give a value outside both.", "The free electrons' plasma energy is 5.20 eV (6.6 along a, 4.2 along b and 4.5 along c). The plasmon is given for light polarised along a, where the crystal conducts best. That polarisation's ε₁ first rises through zero at 2.72 eV, but with an ε₂ of 9.3 that is too damped to count as a plasmon. The lowest zero that is sharp, or has little loss, is the plasmon at 14.11 eV.", "Up to 8 eV, the mean ε₂ of the transitions between bands has a local peak of 15 at 3.5 eV. For light polarised along a, the ε₂ of the transitions between bands is already over 1 at 0.3 eV, the lowest energy that is looked at, so no onset is given. A clear window, in which it stays under 1 just above the plasmon, is looked for only where the plasmon lies under 5 eV.", "At 633 nm, by axis, ε is −12 + 10i along a, 14 + 8.8i along b and −8.5 + 11i along c. Depending on the polarisation, it reflects 71% along a, 38% along b and 64% along c, a contrast of 33 points.", "The absorption of a small sphere of it in water has no strong, clear peak between 0.5 and 5 eV, but rises to 65 μm² per μm³ by 5 eV. The sphere's plasmon needs ε₁ near −3.5 and a small ε₂.", "From 1.57 eV to 2.03 eV the crystal is hyperbolic: ε₁ is negative for one polarisation and positive for another, and in both larger in size than ε₂. The loss matters least at 1.76 eV, where ε is −17 + 13i along a, 11 + 7.2i along b and −15 + 14i along c. Its lower end is set by the positive ε₁, and just beyond it ε is 7.1 + 7.2i along b. Its upper end is set by the negative ε₁, and just beyond it ε is −9.4 + 9.5i along a."]}, "run_times": {"this_property": ["r²SCAN single point with independent-particle optics (6 atoms, 768 k-points, 384-point k-mesh for the optics, 75 bands, k·p interpolation between the k-points): 70 s on 4 vCPUs (AMD EPYC)."]}}